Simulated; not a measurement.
{"formula": "RaHI", "space_group": "P4/nmm", "property": "electric field gradients and quadrupole couplings", "method": {"name": "r²SCAN+rVV10", "program": "dft", "known_error": "In our tests on 74 crystals, 83 quadrupole couplings of various elements lay typically 10% from the measured ones, and within 25% four times in five, though small ones can be far off."}, "notes": ["The gradients are for atoms at rest. Vzz is the tensor's principal value of largest size. A coupling is the size of eQVzz/h, for the isotope's tabulated quadrupole moment Q (Stone, IAEA, INDC(NDS)-0833, 2021).", "Spin–orbit coupling is left out, which can move the gradients at and beside I. In our tests it moved some heavy elements' by next to nothing, and Bi's in Bi₂Se₃ by over half.", "We haven't compared a gradient at Ra with measurement, so the known error doesn't cover it.", "Our tests had no ²H.", "The remaining notes are on the crystal's structure and ground state.", "Nearly all the compounds of Ra from which the hull is built are copies of like elements' compounds, so a missing competing phase is likelier than usual.", "The gap in r²SCAN+rVV10 is typically 20 to 30% too narrow, by our tests.", "With spin–orbit coupling a gap in r²SCAN+rVV10 is usually too narrow, so it needn't be nearer the real one than the gap without."], "structure": {"origin_choice": 2, "cell": {"a": 4.867, "c": 7.799}, "sites": [["Ra", "2c", 0.25, 0.25, 0.1763], ["H", "2a", 0.75, 0.25, 0], ["I", "2c", 0.25, 0.25, 0.6586]], "relaxed_in": "r²SCAN+rVV10", "starting_structure": "a guess, made by putting other elements into another crystal's structure, with its cell estimated from like compounds, by learned potentials and a fit to DFT's volumes"}, "values": {"sites": {"Ra": {"Vzz_1e21_V_per_m2": 9.61, "asymmetry": 0.0}, "H": {"Vzz_1e21_V_per_m2": -0.053, "asymmetry": 0.0, "isotope": "2H", "quadrupole_coupling_size_MHz": 0.0036, "highest_NQR_line_MHz": 0.0027}, "I": {"Vzz_1e21_V_per_m2": 0.88, "asymmetry": 0.0, "Vzz_axis": "along c (towards a neighbouring Ra)", "isotope": "127I", "quadrupole_coupling_size_MHz": 14.6, "highest_NQR_line_MHz": 4.38}}}, "ground_state": {"method": "r²SCAN+rVV10", "program": "dft", "energy_above_hull_meV_per_atom": 0, "magnetic_order": "none"}, "notes_on_the_results": {"notes": ["By Löwdin's projections, I's p orbital along the axis of Vzz holds 1.76 electrons, and the two across it 1.76 each on average. These counts move charge from anions to cations, so they compare only between sites with like neighbours, and to about 0.03 electron. In our tests an imbalance of under 0.2 electron followed the gradient poorly."]}, "run_times": {"this_property": ["r²SCAN+rVV10 single point with electric field gradients (6 atoms, 192 k-points): 20 s on 4 vCPUs (Intel Xeon).", "r²SCAN+rVV10 single point (6 atoms, 192 k-points): 45 s on 4 vCPUs (Intel Xeon).", "Together these used 4.3 vCPU-minutes."]}}